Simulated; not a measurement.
{"formula": "Ba2Pd4Ga3Si", "space_group": "P-4m2", "property": "orbital make-up of the electronic states", "method": {"name": "r²SCAN, with Löwdin's projections of the states", "program": "our DFT code", "known_error": "In our tests on 61 crystals, our DFT code and VASP agreed within 0.05 eV on a centre and 1 point on a share nine times in ten, but another choice of orbitals often changes a share by 10 to 60% of itself, and typically moves a centre by 0.1 eV, or by 0.3 for an early metal's d and 0.7 for a metal's p."}, "notes": ["Our DFT code projects the states on free atoms' orbitals, made orthogonal by Löwdin's method, and our own script averages over energy, so counts and shares are approximate.", "A shell's centre is the mean energy of the middle 80% of its filled states, over all its element's atoms, and its marks are the means around their 10% and 90% points. Its count includes its share of the bonds, so a formally empty shell has one too.", "Energies are from the Fermi level, and states are counted down to −12 eV, or −17 for Ba 5p, Ga 4s, Ga 4p and Si 3p. A shell may have gaps between its marks, so its centre is a mean and needn't be a level. Weight in a distant band can pull a mark far out, and the centre too.", "Densities of states are of both spins, and are converged to about 5%, except beside narrow peaks and in dips. Those at the Fermi level are averaged over about 0.1 eV, so beside a steep edge they take in its tail.", "The rest of the states lies in shells that aren't named, such as most elements' outer s, or in no orbital, as between the atoms. Most metals' empty p shells aren't projected on, so their neighbours' counts and shares take in part of that weight.", "The empty d shell of Ba is projected on for the shares, and not for the counts.", "The d shell of Ba is wide enough to take in part of the neighbours' states, so its weight at the Fermi level can be too high.", "These states are calculated without spin–orbit coupling, which would split Ba 5p."], "values": {"filled_shells": {"Ba 5p": {"electrons_per_atom": 5.9, "centre_eV": -13.29, "lower_mark_eV": -13.5, "upper_mark_eV": -11.9}, "Pd 4d": {"electrons_per_atom": 9.3, "centre_eV": -3.29, "lower_mark_eV": -4.6, "upper_mark_eV": -2.1}, "Ga 4s": {"electrons_per_atom": 1.4, "centre_eV": -6.21, "lower_mark_eV": -7.8, "upper_mark_eV": -1.4}, "Ga 4p": {"electrons_per_atom": 2.2, "centre_eV": -2.58, "lower_mark_eV": -6.8, "upper_mark_eV": -0.3}, "Si 3p": {"electrons_per_atom": 2.9, "centre_eV": -2.71, "lower_mark_eV": -5.9, "upper_mark_eV": -0.3}}, "states_at_the_fermi_level_per_eV_per_atom": 0.53, "mean_states_per_eV_per_atom_in_ranges_from_the_fermi_level": {"−1.5 to 0 eV": 0.46, "−0.3 to 0 eV": 0.56, "0 to 0.3 eV": 0.46, "0 to 1.5 eV": 0.49}, "shares_at_the_fermi_level_percent": {"Ga 4p": 34, "Ba 5d": 20, "Pd 4d": 19, "Si 3p": 14, "Ga 4s": 4, "the rest": 9}, "states_at_the_fermi_level_per_eV_per_atom_of_its_element": {"Ba 5d": 0.53, "Pd 4d": 0.25, "Ga 4s": 0.073, "Ga 4p": 0.61, "Si 3p": 0.76}}, "structure": {"cell": {"a": 4.488, "c": 10.42}, "sites": [["Ba", "2g", 0, 0.5, 0.2506], ["Pd", "1a", 0, 0, 0], ["Pd", "1b", 0.5, 0.5, 0], ["Pd", "2g", 0, 0.5, 0.6148], ["Ga", "1c", 0.5, 0.5, 0.5], ["Ga", "2g", 0, 0.5, 0.8822], ["Si", "1d", 0, 0, 0.5]], "relaxed_in": "r²SCAN", "starting_structure": "a calculated one from the Alexandria database"}, "ground_state": {"method": "r²SCAN", "program": "our DFT code", "energy_above_hull_meV_per_atom": 69, "magnetic_order": "none"}, "notes_on_the_results": {"notes": ["Within 1.5 eV of the Fermi level the density of states, per eV and atom and averaged over about 0.1 eV, is highest (0.59) at +0.85 eV. Within 1.5 eV of the Fermi level it is lowest (0.28) at the lower end of that range."]}, "run_times": {"this_property": ["Our DFT code, r²SCAN single point with density of states, 2 runs (10 atoms, 256 k-points, 1,575-point k-mesh for the density of states): 33 to 34 s each on 16 vCPUs (AMD EPYC).", "Of these, the runs added for the analysis of the shells (methods run: r²SCAN) used 9.1 vCPU-minutes.", "Of these, the runs added for the analysis of the Fermi level (methods run: r²SCAN) used 8.8 vCPU-minutes.", "A calculation may also rest on runs that weren't added for it."]}}